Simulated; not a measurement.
{"formula": "Ca3Al2As4", "space_group": "C2/c", "property": "surface energy and band edges", "of": {"face": "(1 0 -1)", "termination": "Al, with CaAs at 0.15 Å beneath it as cut"}, "method": {"name": "r²SCAN on a slab, with HSE06 for the band edges that are marked so", "program": "dft", "known_error": "In our tests on ten faces, ionisation energies were on average 0.4 eV off in HSE06 and 0.8 in r²SCAN, and up to 1.1 and 1.7 too low (MgO), and seven faces' affinities 0.3 and 0.4 eV off on average, and up to 0.9 and 1.2; the surface energy is untested."}, "notes": ["The cut breaks 10.9 Ca–As (2.90 to 3.35 Å) and 2.7 Al–As (2.44 Å) bonds per nm², for the two new faces together.", "The slab is bare and stoichiometric. A learned potential (PET-OMat) chose its cut and starting positions, from which r²SCAN relaxed it, with its middle held. A reconstruction may have been missed.", "The remaining notes are on the crystal's structure and ground state.", "The gap in r²SCAN is typically 20 to 30% too narrow, by our tests."], "values": {"surface_energy_J_per_m2": 0.57, "ionisation_energy_eV": 4.01, "electron_affinity_eV": 2.57, "ionisation_energy_hse06_eV": 4.17, "electron_affinity_hse06_eV": 2.44, "gap_at_face_eV": 1.44, "tensile_surface_stress_averaged_over_directions_N_per_m": 0.3, "outer_atoms_move_out_from_slab_middle_A": {"Al": -0.68}}, "structure": {"cell": {"a": 12.982, "b": 10.108, "c": 6.636, "beta": 90.79}, "sites": [["Ca", "4e", 0, 0.0988, 0.25], ["Ca", "8f", 0.1214, 0.372, 0.9758], ["Al", "8f", 0.2038, 0.1241, 0.5891], ["As", "8f", 0.1115, 0.3294, 0.4763], ["As", "8f", 0.1544, 0.088, 0.9381]], "relaxed_in": "r²SCAN", "starting_structure": "a calculated one from the Materials Project", "slab": {"atoms": 108, "thickness_A": 17.8, "surface_cell": {"a": 10.11, "b": 14.5, "gamma": 90.0}}}, "ground_state": {"method": "r²SCAN", "program": "dft", "energy_above_hull_meV_per_atom": 0, "magnetic_order": "none"}, "run_times": {"this_property": ["The learned potential PET-OMat, first guess at the structure, which DFT may not use (18 atoms): 14 s on 4 vCPUs (AMD EPYC).", "The learned potential PET-OMat, screening and relaxations of candidate slabs, 3 runs (at most 128 atoms): from 94 s (1 face) to 6.0 min (13 faces) on 16 vCPUs (AMD EPYC), summing to 9.4 min.", "r²SCAN relaxation in a fixed cell (72 atoms, 4 k-points, cell with vacuum, 5 steps): 5 s on one H100 GPU.", "r²SCAN relaxation in a fixed cell, 6 runs (cell with vacuum): from 10 s (36 atoms, 6 k-points, 4 steps) to 4.9 min (108 atoms, 2 k-points, 6 steps) on 16 vCPUs, summing to 7.4 min.", "r²SCAN relaxation in a fixed cell (72 atoms, 2 k-points, cell with vacuum, 5 steps): 2.5 min on 4 vCPUs (Intel Xeon 6975P-C).", "r²SCAN single point, 8 runs: from 11 s (18 atoms, 36 k-points) to 6.3 min (72 atoms, 6 k-points, cell with vacuum) on 4 vCPUs, summing to 10 min.", "r²SCAN single point, 14 runs: from 12 s (36 atoms, 12 k-points, cell with vacuum) to 6.1 min (108 atoms, 28 k-points, cell with vacuum) on 16 vCPUs, summing to 17 min.", "r²SCAN single point with band energies, 4 runs (cell with vacuum): from 43 s (54 atoms, 12 k-points, bands at 20 k-points) to 7.6 min (108 atoms, 6 k-points, bands at 17 k-points) on 16 vCPUs, summing to 13 min.", "r²SCAN single point with band energies, 2 runs (18 atoms, bands at 1 k-point): 14 s (16 k-points) and 21 s (36 k-points) on 4 vCPUs (Intel Xeon).", "HSE06 single point with band energies (18 atoms, 36 k-points, bands at 1 k-point): 28 s on 32 vCPUs (AMD EPYC).", "HSE06 single point, 4 runs (cell with vacuum): from 41 s (36 atoms, 4 k-points) to 2.5 min (72 atoms, 2 k-points) on 16 vCPUs, summing to 5.1 min.", "Together these used 15 vCPU-hours and 5 s of an H100.", "These runs were for 5 cuts of its faces together."]}}